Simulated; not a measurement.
{"formula": "YHfAu4", "space_group": "P4/mmm", "property": "Bader charges", "method": {"name": "r²SCAN, with Bader's analysis of the density", "program": "our DFT code", "known_error": "In our tests on over 100 crystals, our DFT code's and VASP's mean charges of an element differed by 0.01 e in the median, and by about 0.3 e at most, in perchlorates, where our DFT code's match a calculation with all the electrons."}, "notes": ["A Bader charge is not an oxidation state: in a salt it's usually smaller, and in an alloy it also counts how the atoms share the space.", "Our own script averages the atoms' charges, and gives any maximum of the density on a bond between two like atoms of a non-metal or metalloid to those atoms.", "Electrons between the atoms, as in an electride, count as an atom's unless the density has a maximum there.", "The values leave out spin–orbit coupling."], "structure": {"cell": {"a": 3.623, "c": 8.908}, "sites": [["Y", "1a", 0, 0, 0], ["Hf", "1d", 0.5, 0.5, 0.5], ["Au", "2g", 0, 0, 0.341], ["Au", "2h", 0.5, 0.5, 0.1762]], "relaxed_in": "r²SCAN", "starting_structure": "a calculated one from the Open Quantum Materials Database"}, "values": {"mean_charges_e": {"Y": 1.8, "Hf": 1.9, "Au": -0.92}, "mean_basin_volumes_Å3": {"Y": 13.9, "Hf": 13.2, "Au": 22.5}}, "ground_state": {"method": "r²SCAN", "program": "our DFT code", "energy_above_hull_meV_per_atom": 3, "magnetic_order": "none"}, "run_times": {"this_property": ["Our DFT code, r²SCAN single point with Bader charges (6 atoms, 768 k-points): 21 s on 4 vCPUs (AMD EPYC)."]}}